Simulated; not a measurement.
{"material": "amorphous SiO₂/largely crystalline HfO₂ with an oxide layer of 50% B and 50% Zr", "family": "dipole layers between amorphous silica and largely crystalline hafnia", "design": {"dopant": "B", "codopant": "Zr", "share": 50}, "added_cations_1e14_per_cm2": {"B": 3.63, "Zr": 3.63}, "method": "Learned potentials made this structure. NEP89 quenched the two films, and PET-MAD relaxed them, and then, with every mass set to 25 u, melted the middle of the stack at 5000 K, held it at 3200 K for 4.5 ps, cooled it to 1400 K in 9 ps and then to 100 K, and relaxed it. r²SCAN at 500 eV (PAW, Γ point, dipole correction) then relaxed it for up to 12 steps, towards 0.12 eV/Å. Atoms tagged 0 stayed where the potentials put them, and those tagged 2 moved as one body. The undoped stacks' and crystalline oxides' values were calculated beforehand in the DFT code, with the same PAW files. A threshold shift is the vacuum step of a blank, which is the same stack with a layer of HfO₂, less this stack's.", "check_against_measurements": "This method missed its check: for six elements, differences between mean shifts were 0.32 V off, where 0.25 was allowed and predicting no change gives 0.44. That supports a large change's direction, and not its size. The other quantities are unchecked. No measured shift was compared for B. No measured shift was compared for Zr.", "limits": "There is no silicon channel, gate metal or fixed charge, and the layer was put at the interface by hand. The potentials have no explicit long-range electrostatics. PET-MAD's energies favour large dipoles more than r²SCAN's do, so it probably exaggerates differences between layers. The slab's free faces can set its gap. The melt's height is fixed by an assumed volume for each oxide, which the added thickness mostly repeats.", "note": "This is one small glass. Its step scatters from glass to glass by 0.6 to 1.2 V, depending on the layer, so only the mean of many is a prediction. A state's shares are as the DFT code divides it among the atoms, and another division would give other shares.", "zero_of_the_shifts": "The blank only adds HfO₂ to HfO₂, which should shift nothing, yet its vacuum step lies 0.26 ± 0.05 V from that of the stack with no layer, for an unknown cause. So the zero of these shifts is unsure by about that much, and those from the blank were mostly more negative than the measured ones. This layer's mean shift is negative from the blank and positive from the stack with no layer, so the calculation doesn't show which way it moves a threshold.", "threshold_shift_of_all_cells_V": {"mean": -0.126, "standard_error": 0.064, "cells": 127, "mean_from_the_stack_with_no_layer": 0.138}, "r2SCAN": {"vacuum_step_hafnia_less_silica_eV": -1.411, "slab_gap_eV": 4.185, "highest_filled_state_shares": {"O": 0.94, "Si": 0.0, "Hf": 0.05, "B": 0.0, "Zr": 0.0}, "lowest_empty_state_shares": {"O": 0.39, "Si": 0.0, "Hf": 0.61, "B": 0.0, "Zr": 0.0}, "threshold_shift_V": -0.234, "largest_force_left_eV_per_angstrom": 0.867, "dopants": {"B": {"effective_coordination_number": 3.18, "oxygen_bond_angstrom": 1.401, "share_of_its_oxygens_on_Si": 0.25, "share_of_its_oxygens_on_Hf": 0.42}, "Zr": {"effective_coordination_number": 5.04, "oxygen_bond_angstrom": 2.068, "share_of_its_oxygens_on_Si": 0.24, "share_of_its_oxygens_on_Hf": 0.62}}, "Si_O_Si_bridges": 43, "oxygens_on_one_Si": 10, "O_O_bonds": 0}, "structure_from_the_learned_potentials": {"cell_angstrom": [10.5, 10.5, 29.0], "elements": "O O O O O O Si Si Si O O O Si O Si Si Si Si O O O O O Si O O O Si O O Si O O O Si O O O Si O O Si O O O O O Si Si O Si O O O O O Si O O Si O Si O Si Si Si O O Si O O O O Hf Hf O Hf Hf O O Hf O O O Hf O O O O O O O Hf O Hf O O O O O Hf Hf O O O Hf Hf Hf O Hf O Hf O O O Hf O Hf O O O O O Hf O O O O O Hf O O Hf O Hf O O O Hf O O Hf Hf O O O B O O O O O B O Zr O O O O Zr Zr B O B O Zr", "tags": "1100110000001101000110000111010110110110110000010000101110000101010101111222211212222121212221212122212221121111211212122121111222121111111122121111111111111111111111", "positions_angstrom": [[7.93, 5.678, 12.127], [4.241, 6.194, 13.789], [2.245, 6.961, 6.046], [9.739, 0.756, 5.259], [2.728, 0.346, 10.552], [7.48, 9.958, 9.994], [4.377, 3.445, 6.827], [8.325, 4.834, 6.608], [2.793, 5.748, 6.974], [3.972, 4.904, 6.195], [1.731, 2.239, 8.897], [9.006, 8.667, 5.587], [3.761, 9.68, 10.931], [3.704, 9.358, 12.507], [6.05, 4.673, 8.836], [7.902, 9.819, 11.582], [5.438, 9.182, 6.664], [8.047, 7.608, 6.384], [8.058, 1.578, 7.03], [3.501, 5.863, 11.099], [0.611, 10.012, 9.67], [2.16, 9.079, 7.797], [0.265, 2.458, 6.836], [9.608, 6.411, 8.618], [4.755, 3.789, 8.388], [7.121, 4.199, 9.968], [2.236, 4.638, 13.113], [8.533, 7.004, 12.874], [3.973, 8.956, 5.988], [9.068, 3.363, 11.364], [6.451, 1.424, 6.908], [8.811, 0.64, 11.889], [4.927, 4.123, 12.512], [10.213, 9.863, 7.466], [8.37, 4.738, 10.873], [0.56, 1.714, 11.134], [1.187, 9.284, 5.389], [5.516, 6.105, 9.456], [5.388, 3.134, 13.715], [9.506, 5.06, 7.72], [9.371, 5.811, 10.099], [3.654, 5.195, 12.572], [5.422, 9.258, 8.307], [1.712, 4.614, 7.446], [3.032, 2.526, 6.714], [6.487, 8.022, 6.257], [5.645, 2.652, 6.196], [4.02, 6.686, 9.762], [9.346, 2.083, 6.17], [3.34, 6.514, 8.287], [2.411, 8.58, 6.261], [6.914, 4.845, 7.454], [6.662, 9.879, 12.627], [8.411, 7.38, 7.993], [10.044, 6.742, 13.403], [8.548, 8.346, 11.913], [1.376, 0.974, 9.964], [0.404, 7.352, 8.39], [8.251, 6.157, 5.671], [1.647, 2.975, 7.468], [6.047, 0.08, 6.104], [4.728, 5.6, 15.215], [5.942, 1.275, 8.441], [9.718, 1.993, 11.987], [10.173, 9.781, 5.845], [6.05, 10.379, 9.313], [8.738, 3.546, 5.686], [5.116, 10.46, 10.595], [0.667, 8.96, 8.41], [4.875, 1.666, 13.322], [7.567, 7.16, 14.195], [4.689, 3.893, 15.067], [6.891, 2.756, 14.276], [2.045, 4.545, 22.208], [9.042, 4.538, 22.214], [0.293, 0.403, 21.917], [0.298, 7.128, 23.31], [7.26, 8.743, 19.472], [5.504, 9.526, 20.143], [7.296, 5.654, 21.93], [9.188, 0.575, 18.28], [7.296, 0.404, 21.924], [5.548, 5.984, 23.741], [0.278, 3.125, 21.726], [3.794, 1.875, 23.309], [7.266, 4.763, 18.15], [2.043, 0.735, 23.727], [0.629, 1.393, 18.695], [5.542, 3.173, 23.694], [2.021, 9.325, 20.014], [2.053, 8.428, 23.673], [3.812, 8.377, 21.721], [0.289, 1.876, 23.309], [8.749, 7.278, 19.259], [3.803, 7.13, 23.309], [0.687, 6.6, 18.839], [9.049, 8.425, 23.687], [0.223, 4.323, 18.023], [2.049, 5.988, 23.733], [2.037, 3.175, 23.676], [5.548, 9.79, 22.205], [0.095, 8.281, 19.621], [9.045, 0.73, 23.734], [3.798, 0.404, 21.915], [5.553, 8.426, 23.684], [7.335, 3.083, 19.455], [8.58, 2.469, 15.524], [5.548, 4.539, 22.217], [0.206, 9.448, 17.99], [4.042, 2.883, 19.625], [2.097, 3.903, 20.0], [3.342, 2.467, 16.375], [5.54, 0.73, 23.732], [8.062, 2.296, 17.462], [5.859, 7.367, 18.85], [7.292, 1.876, 23.316], [4.152, 3.852, 17.824], [9.044, 9.789, 22.207], [9.795, 0.841, 16.186], [9.051, 5.983, 23.738], [3.802, 3.126, 21.728], [7.641, 9.863, 17.939], [3.8, 5.652, 21.925], [2.03, 10.403, 18.144], [2.373, 2.163, 14.64], [5.479, 4.457, 20.027], [6.26, 5.939, 15.752], [9.036, 3.173, 23.692], [7.29, 3.123, 21.731], [2.046, 9.794, 22.201], [9.082, 9.698, 20.094], [0.295, 5.651, 21.924], [4.002, 8.214, 19.56], [5.755, 1.918, 19.539], [0.226, 3.118, 19.624], [9.068, 4.437, 20.026], [3.929, 6.042, 16.524], [7.953, 0.382, 14.925], [2.023, 5.518, 17.67], [3.465, 6.329, 19.003], [0.292, 8.376, 21.724], [7.301, 7.13, 23.316], [1.099, 3.561, 14.412], [7.302, 8.374, 21.726], [2.131, 8.538, 14.095], [1.154, 6.611, 16.256], [3.839, 10.475, 15.749], [10.074, 2.298, 13.54], [2.584, 0.208, 16.18], [3.142, 1.624, 18.291], [8.525, 6.492, 16.315], [4.228, 9.556, 14.747], [9.176, 10.388, 15.388], [2.034, 4.004, 16.239], [0.484, 7.728, 14.84], [3.561, 9.127, 17.946], [8.921, 1.883, 19.817], [4.837, 0.902, 15.978], [9.707, 9.215, 15.073], [9.166, 5.649, 18.14], [6.041, 0.346, 14.177], [7.514, 6.54, 15.427], [9.838, 3.906, 15.467], [3.28, 9.099, 13.752], [3.747, 8.234, 10.188], [5.346, 5.555, 18.191]]}, "structure_after_r2SCAN": {"cell_angstrom": [10.5, 10.5, 29.0], "elements": "O O O O O O Si Si Si O O O Si O Si Si Si Si O O O O O Si O O O Si O O Si O O O Si O O O Si O O Si O O O O O Si Si O Si O O O O O Si O O Si O Si O Si Si Si O O Si O O O O Hf Hf O Hf Hf O O Hf O O O Hf O O O O O O O Hf O Hf O O O O O Hf Hf O O O Hf Hf Hf O Hf O Hf O O O Hf O Hf O O O O O Hf O O O O O Hf O O Hf O Hf O O O Hf O O Hf Hf O O O B O O O O O B O Zr O O O O Zr Zr B O B O Zr", "tags": "1100110000001101000110000111010110110110110000010000101110000101010101111222211212222121212221212122212221121111211212122121111222121111111122121111111111111111111111", "positions_angstrom": [[7.9, 5.709, 12.002], [4.314, 6.321, 13.479], [2.245, 6.961, 6.046], [9.739, 0.756, 5.259], [2.732, 0.314, 10.574], [7.5, 10.068, 9.889], [4.377, 3.445, 6.827], [8.325, 4.834, 6.608], [2.793, 5.748, 6.974], [3.972, 4.904, 6.195], [1.731, 2.239, 8.897], [9.006, 8.667, 5.587], [3.774, 9.676, 11.001], [3.698, 9.421, 12.602], [6.05, 4.673, 8.836], [7.939, 9.865, 11.453], [5.438, 9.182, 6.664], [8.047, 7.608, 6.384], [8.058, 1.578, 7.03], [3.4, 5.83, 10.912], [0.618, 10.024, 9.66], [2.16, 9.079, 7.797], [0.265, 2.458, 6.836], [9.608, 6.411, 8.618], [4.755, 3.789, 8.388], [7.12, 4.171, 9.94], [2.217, 4.823, 12.994], [8.495, 7.1, 12.622], [3.973, 8.956, 5.988], [9.103, 3.363, 11.248], [6.451, 1.424, 6.908], [8.866, 0.659, 11.815], [4.861, 4.134, 12.266], [10.213, 9.863, 7.466], [8.378, 4.73, 10.811], [0.62, 1.735, 11.133], [1.187, 9.284, 5.389], [5.541, 6.123, 9.439], [5.624, 3.403, 13.491], [9.506, 5.06, 7.72], [9.41, 5.794, 10.081], [3.646, 5.248, 12.382], [5.422, 9.258, 8.307], [1.712, 4.614, 7.446], [3.032, 2.526, 6.714], [6.487, 8.022, 6.257], [5.645, 2.652, 6.196], [4.043, 6.716, 9.719], [9.346, 2.083, 6.17], [3.34, 6.514, 8.287], [2.411, 8.58, 6.261], [6.914, 4.845, 7.454], [6.717, 9.849, 12.491], [8.411, 7.38, 7.993], [9.966, 6.888, 13.266], [8.587, 8.369, 11.597], [1.408, 0.971, 9.963], [0.404, 7.352, 8.39], [8.251, 6.157, 5.671], [1.647, 2.975, 7.468], [6.047, 0.08, 6.104], [4.749, 5.791, 14.936], [5.942, 1.275, 8.441], [9.745, 2.02, 11.912], [10.173, 9.781, 5.845], [6.023, 10.396, 9.307], [8.738, 3.546, 5.686], [5.112, 10.468, 10.606], [0.667, 8.96, 8.41], [5.315, 1.837, 13.376], [7.395, 7.382, 13.817], [4.816, 4.094, 14.818], [7.15, 3.569, 13.911], [2.216, 4.9, 21.749], [9.214, 4.894, 21.755], [0.465, 0.758, 21.457], [0.47, 7.483, 22.85], [7.422, 8.997, 19.018], [5.665, 9.84, 19.672], [7.468, 6.009, 21.47], [9.224, 0.873, 17.868], [7.468, 0.76, 21.464], [5.719, 6.34, 23.281], [0.449, 3.48, 21.266], [3.966, 2.23, 22.85], [7.471, 5.12, 17.686], [2.215, 1.09, 23.267], [0.667, 1.689, 18.181], [5.713, 3.528, 23.234], [2.235, 9.609, 19.522], [2.225, 8.783, 23.213], [3.984, 8.732, 21.262], [0.461, 2.232, 22.849], [8.937, 7.573, 18.698], [3.974, 7.486, 22.85], [0.953, 6.791, 18.713], [9.22, 8.781, 23.227], [0.328, 4.528, 17.647], [2.22, 6.344, 23.273], [2.208, 3.53, 23.216], [5.72, 10.145, 21.746], [0.225, 8.514, 19.186], [9.216, 1.085, 23.275], [3.969, 0.76, 21.455], [5.724, 8.782, 23.225], [7.505, 3.45, 19.009], [8.602, 2.822, 15.158], [5.719, 4.894, 21.758], [0.31, 9.649, 17.539], [4.253, 3.146, 19.207], [2.251, 4.299, 19.441], [3.536, 2.568, 16.005], [5.711, 1.085, 23.273], [8.107, 2.576, 17.115], [5.993, 7.726, 18.312], [7.464, 2.232, 22.857], [4.392, 4.073, 17.427], [9.215, 10.144, 21.748], [9.706, 1.054, 15.789], [9.223, 6.338, 23.279], [3.974, 3.481, 21.269], [7.744, 10.106, 17.478], [3.972, 6.007, 21.465], [2.018, 10.75, 17.783], [2.526, 2.355, 14.307], [5.688, 4.795, 19.593], [6.243, 6.245, 15.528], [9.207, 3.528, 23.233], [7.462, 3.478, 21.272], [2.218, 10.149, 21.742], [9.223, 10.002, 19.64], [0.466, 6.006, 21.464], [4.169, 8.606, 19.041], [5.952, 2.229, 19.179], [0.314, 3.382, 19.215], [9.223, 4.748, 19.603], [3.871, 6.239, 16.183], [7.767, 0.686, 14.631], [2.171, 5.627, 17.526], [3.678, 6.686, 18.639], [0.464, 8.731, 21.264], [7.472, 7.485, 22.856], [1.18, 3.718, 14.273], [7.474, 8.73, 21.267], [1.968, 8.629, 14.123], [0.779, 6.678, 16.244], [3.909, 10.321, 15.999], [10.074, 2.431, 13.449], [2.606, 0.478, 15.915], [3.241, 1.883, 18.029], [8.574, 6.939, 15.83], [4.16, 9.403, 14.85], [8.997, 10.644, 15.026], [2.168, 4.106, 16.03], [0.206, 7.888, 14.801], [3.755, 9.528, 17.327], [9.053, 2.19, 19.424], [4.928, 0.843, 15.904], [9.443, 9.436, 14.693], [9.4, 5.945, 17.537], [5.897, 0.154, 14.078], [7.459, 6.838, 15.072], [9.893, 4.213, 15.28], [3.187, 9.104, 13.851], [3.79, 8.238, 10.241], [5.506, 5.853, 17.779]]}, "run_times": ["melt and quench of 2 cells with the learned potential PET-MAD, 64 runs (166 atoms): 2,030 to 6,661 s each on 4 vCPUs (AMD EPYC, Intel Xeon).", "r²SCAN relaxation, 127 runs (166 atoms): 93 to 760 s each on 16 vCPUs (AMD EPYC, Intel Xeon).", "HSE06 single point, 4 runs (166 atoms): 392 to 608 s each on 16 vCPUs (AMD EPYC)."]}